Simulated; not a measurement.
{"formula": "K2Ce(NO3)6", "space_group": "P2_1/c", "property": "Bader charges", "method": {"name": "r²SCAN, with Bader's analysis of the density", "program": "our DFT code", "known_error": "In our tests on over 100 crystals, our DFT code's and VASP's mean charges of an element differed by 0.01 e in the median, and by about 0.3 e at most, in perchlorates, where our DFT code's match a calculation with all the electrons."}, "notes": ["Sites are numbered by element in the order of the structure's list, and are given only where an element's atoms differ by 0.05 e or more.", "A Bader charge is not an oxidation state: in a salt it's usually smaller, and in an alloy it also counts how the atoms share the space.", "Our own script averages the atoms' charges, and gives any maximum of the density on a bond between two like atoms of a non-metal or metalloid to those atoms.", "The remaining notes are on the crystal's structure and ground state.", "The gap in r²SCAN is typically 20 to 30% too narrow, by our tests."], "structure": {"cell": {"a": 8.348, "b": 6.717, "c": 14.871, "beta": 122.29}, "sites": [["K", "4e", 0.3882, 0.2174, 0.3407], ["Ce", "2a", 0, 0, 0], ["N", "4e", 0.1042, 0.7163, 0.8872], ["N", "4e", 0.221, 0.7316, 0.1864], ["N", "4e", 0.3319, 0.2442, 0.0479], ["O", "4e", 0.0171, 0.1449, 0.1604], ["O", "4e", 0.0453, 0.715, 0.122], ["O", "4e", 0.1493, 0.6054, 0.8406], ["O", "4e", 0.1729, 0.7044, 0.9865], ["O", "4e", 0.2418, 0.224, 0.5928], ["O", "4e", 0.2886, 0.0855, 0.9927], ["O", "4e", 0.2976, 0.6133, 0.6748], ["O", "4e", 0.3145, 0.6087, 0.2547], ["O", "4e", 0.4517, 0.1428, 0.5549]], "relaxed_in": "r²SCAN", "starting_structure": "a measured one from the Crystallography Open Database"}, "values": {"mean_charges_e": {"K": 0.92, "Ce": 2.43, "N": 0.91, "O": -0.54}, "charges_of_unlike_sites_e": {"O1": -0.58, "O2": -0.54, "O3": -0.46, "O4": -0.57, "O5": -0.55, "O6": -0.58, "O7": -0.6, "O8": -0.49, "O9": -0.49}, "mean_basin_volumes_Å3": {"K": 20.9, "Ce": 14.8, "N": 5.5, "O": 14.5}}, "ground_state": {"method": "r²SCAN", "program": "our DFT code", "energy_above_hull_meV_per_atom": 0, "magnetic_order": "none"}, "run_times": {"this_property": ["Our DFT code, r²SCAN single point with Bader charges (54 atoms, 60 k-points): 2.2 min on 16 vCPUs (AMD EPYC)."]}}